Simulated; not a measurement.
{"formula": "Ba(OH)Br·2H2O", "space_group": "P4/nmm", "property": "Seebeck coefficient against doping and temperature", "of": {"carriers": "holes"}, "method": {"name": "Boltzmann equation at a constant relaxation time, on r²SCAN's bands with spin–orbit coupling and without rVV10", "program": "The DFT code and BoltzTraP2 26.3.1", "known_error": "In our only tests with gaps over 1 eV in r²SCAN, on three oxides and TiCoSb, whose gaps reach 2.2 eV, it fell short of all 14 measured coefficients, typically by a third. Our checks add no k-points between the lines that a note describes, so a value can occasionally be off by several times what they show, above all where many bands cross near an edge, as in a supercell."}, "notes": ["Each mass is that of one parabolic band with as many holes and the same conductivity or Seebeck coefficient.", "The values without an axis are for grains of all orientations side by side.", "While one sign of carrier conducts, the coefficient depends on how the relaxation time changes with energy, and not on its length. The second set of values has scattering in proportion to the density of states, which in doped crystals missed measurements by more, nearly always falling short, and sometimes had the wrong sign.", "Doping only moves the Fermi level in the static crystal's bands, which is crude at 10²¹ per cm³. Phonon drag and polarons are left out, and whether the crystal can be so doped or so heated isn't calculated.", "The remaining notes are on the crystal's structure and ground state.", "The gap in r²SCAN+rVV10 is typically 20 to 30% too narrow, by our tests."], "caution": "Some of these results are doubtful; see the notes after them.", "structure": {"origin_choice": 2, "cell": {"a": 4.551, "c": 11.561}, "sites": [["Ba", "2c", 0.25, 0.25, 0.1933], ["O", "2c", 0.25, 0.25, 0.5614], ["O", "4f", 0.75, 0.25, 0.331], ["H", "2c", 0.25, 0.25, 0.4783], ["H", "8i", 0.25, 0.5707, 0.6178], ["Br", "2c", 0.25, 0.25, 0.9015]], "relaxed_in": "r²SCAN+rVV10", "starting_structure": "a measured one, of the deuterated compound, from the Crystallography Open Database"}, "values": {"net_doping_per_cm3": [1e+18, 1e+19, 1e+20, 1e+21], "seebeck_coefficient_microvolt_per_K": {"300 K": [700, 502, 306, 130], "600 K": [796, 598, 400, 211], "900 K": [845, 646, 448, 253]}, "seebeck_coefficient_with_scattering_by_density_of_states_microvolt_per_K": {"300 K": [652, 454, 260, 87], "600 K": [742, 543, 346, 155], "900 K": [794, 596, 398, 204]}, "seebeck_coefficient_by_axis_microvolt_per_K": {"a": {"300 K": [709, 511, 315, 142], "600 K": [805, 607, 409, 218], "900 K": [850, 651, 453, 257]}, "c": {"300 K": [667, 469, 270, 70], "600 K": [746, 548, 350, 161], "900 K": [812, 614, 416, 226]}}, "conductivity_over_relaxation_time_1e18_per_ohm_m_s": {"300 K": [0.0068, 0.068, 0.66, 5.3], "600 K": [0.0046, 0.046, 0.46, 4.2], "900 K": [0.0035, 0.035, 0.35, 3.3]}, "conductivity_over_relaxation_time_by_axis_1e18_per_ohm_m_s": {"a": {"300 K": [0.008, 0.08, 0.78, 6.6], "600 K": [0.0059, 0.059, 0.58, 5.5], "900 K": [0.0046, 0.046, 0.46, 4.3]}, "c": {"300 K": [0.0044, 0.044, 0.42, 2.7], "600 K": [0.0021, 0.021, 0.2, 1.6], "900 K": [0.0013, 0.013, 0.13, 1.1]}}, "fermi_level_below_the_valence_band_top_eV": {"300 K": [-0.15, -0.09, -0.03, 0.04], "600 K": [-0.37, -0.25, -0.13, 0.0], "900 K": [-0.61, -0.43, -0.25, -0.06]}, "conductivity_mass_in_electron_masses": {"300 K": [4.1, 4.1, 4.3, 5.3], "600 K": [6.1, 6.1, 6.2, 6.8], "900 K": [8.1, 8.1, 8.2, 8.6]}, "seebeck_mass_in_electron_masses": {"300 K": [4.9, 4.9, 4.9, 5.0], "600 K": [5.2, 5.2, 5.2, 5.3], "900 K": [5.1, 5.1, 5.1, 5.0]}, "highest_power_factor_over_relaxation_time_1e10_W_per_m_K2_s": {"300 K": 9.4, "600 K": 19, "900 K": 21}, "doping_at_that_power_factor_per_cm3": {"300 K": 6e+20, "600 K": 1e+21, "900 K": 1e+21}, "seebeck_coefficient_at_that_power_factor_microvolt_per_K": {"300 K": 163, "600 K": 211, "900 K": 253}, "gap_of_these_bands_eV": 5.43}, "ground_state": {"method": "r²SCAN+rVV10", "program": "dft", "energy_above_hull_meV_per_atom": 0, "magnetic_order": "none"}, "notes_on_the_results": {"notes": ["The bands have a gap of 5.43 eV, against a gap of 5.49 eV without spin–orbit coupling.", "Within 0.3 eV of their top, the valence bands have maxima at Γ (one valley), at a point near k = (0.12, 0.12, 0.5) (4 valleys), at Γ (one valley, 0.06 eV lower), at Z (one valley, 0.10 eV lower) and further off at other points. Here k is in the reciprocal axes of the conventional cell. Valleys with a barrier of under 15 meV between them count as one. Where two bands cross, the interpolation can make the crossing look like a valley.", "The sums count the calculated bands' states within 1.2 eV of the band edges, with BoltzTraP2's limit on the Fermi function's argument (fd._FD_XMAX) set to 60. For the second set, our script finds the mean squared velocity at each energy in bins of 0.005 meV, on up to eight randomly shifted k-meshes.", "BoltzTraP2 interpolated the bands from 172 k-points that symmetry leaves distinct, and misses further points near the edges by about 1 meV. The crystal's lattice planes lie up to 11.6 Å apart, so each k-point near a band edge was put on a line of 12 across the zone, at right angles to those planes. As a check, the sums were repeated with lines of half as many, and with a Fourier series that is smoother from one line to the next, each time with other random shifts. That changes the given tables of Seebeck coefficients and conductivities by 3% or less, with a coefficient's size taken as at least 86 μV/K and at most 500.", "The highest power factor is sought among the dopings of 10¹⁷ to 10²¹ per cm³ that give the coefficient the carriers' own sign, and leave the Fermi level within 0.5 eV of the gap. At 600 and 900 K it is still rising at one of those limits."]}, "run_times": {"this_property": ["r²SCAN single point, 2 runs (20 atoms): 8 s (36 k-points) and 11 s (192 k-points) on 4 vCPUs (AMD EPYC).", "r²SCAN single point with band energies, 2 runs (20 atoms, 36 k-points): 9 s (bands at 16 k-points) and 11 s (bands at 40 k-points) on 4 vCPUs (AMD EPYC).", "r²SCAN+SOC single point with band energies, 3 runs (20 atoms, 36 k-points): from 10 s (bands at 30 k-points) to 22 s (bands at 43 k-points) on 16 vCPUs (Intel Xeon), summing to 47 s.", "r²SCAN+SOC single point with band energies (20 atoms, 36 k-points, bands at 108 k-points): 42 s on 16 vCPUs (Intel Xeon).", "BoltzTraP2, band interpolation and Boltzmann transport, 3 runs (20 atoms, 14 bands): from 25 s (112 irreducible k-points) to 27 s (172 irreducible k-points) on 4 vCPUs (Intel Xeon), summing to 78 s.", "BoltzTraP2, band interpolation and search for valleys (20 atoms, 14 bands, 70 irreducible k-points): 3 s on 4 vCPUs (AMD EPYC).", "Together these used 32 vCPU-minutes."]}}